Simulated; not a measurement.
{"formula": "NaUO3", "space_group": "Pnma", "property": "band gap", "method": {"name": "HSE06, without phonons or spin–orbit coupling", "program": "dft", "known_error": "We have no test on such magnets, and in our tests on four magnetic dioxides of actinides HSE06 missed the measured gap by 0.3 eV on average."}, "notes": ["Spin–orbit coupling, which is left out, splits a partly filled f shell, and may change this gap markedly.", "The remaining notes are on the crystal's structure and ground state.", "The ground state's moments on uranium are the spins alone, without the orbital moments that spin–orbit coupling brings. The real moments on uranium, and their order, may be quite different, or they may vanish.", "r²SCAN+U can choose the wrong magnetic order, or give one to a crystal that really has none."], "structure": {"cell": {"a": 5.914, "b": 8.281, "c": 5.765}, "sites": [["Na", "4c", 0.0353, 0.25, 0.4933], ["U", "4a", 0, 0, 0], ["O", "4c", 0.4641, 0.25, 0.5998], ["O", "8d", 0.1986, 0.5522, 0.6958]], "relaxed_in": "r²SCAN+U (U = 1 eV on uranium)", "starting_structure": "a measured one from the Crystallography Open Database"}, "values": {"band_gap_eV": 3.78, "gap_type": "direct", "valence_top_at": "Γ", "conduction_bottom_at": "Γ", "least_direct_gap_eV": 3.78, "band_gap_with_spin_orbit_eV": null, "sizes_of_the_largest_moments_within_atomic_spheres_μB": {"U": 0.9}}, "measured": ["Measured: ordered moment 0.2 μB (for U, low-temperature neutron powder diffraction)."], "ground_state": {"method": "r²SCAN+U", "program": "dft", "energy_above_hull_meV_per_atom": 0, "band_gap_eV": 2.44, "band_gap_with_spin_orbit_eV": 2.03, "magnetic_order": "antiferromagnetic"}, "notes_on_the_results": {"notes": ["HSE06 with spin–orbit coupling isn't set up here for magnets. The change that the coupling makes in r²SCAN+U would leave a gap of 3.37 eV, but what it does to this partly filled shell there needn't hold in HSE06."]}, "run_times": {"this_property": ["HSE06 single point with band energies, 2 runs (20 atoms, 24 k-points, bands at 5 k-points, spin-polarised): 4.2 to 5.0 min each on 16 vCPUs (AMD EPYC).", "PBEsol+U single point, 2 runs (20 atoms, 8 k-points, spin-polarised): 15 to 18 s each on 4 vCPUs (AMD EPYC).", "PBEsol+U search for the lowest filling of the orbitals (20 atoms, 8 k-points, spin-polarised, light settings): 19 s on 4 vCPUs (AMD EPYC).", "Together these used 2.5 vCPU-hours."]}}